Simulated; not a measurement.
{"formula": "Rb3Ac2BiS6", "space_group": "C2/m", "property": "point defect", "of": {"defect": "Rb on Ac's site"}, "method": {"name": "r²SCAN+rVV10 supercell at one k-point, searched from several starting structures in PBEsol, corrected for its size, and set against HSE06's band edges", "program": "VASP 6.6.1, with our DFT code for the band edges and the permittivity, and pydefect 0.10.1 for the correction", "known_error": "This sort of defect wasn't checked systematically, but donors' levels deeper than 0.1 eV were 0.4 eV from measured ones on average, and anion vacancies' 0.6 eV, and localised holes were up to 0.8 eV too deep; formation energies were 0.5 eV off for Schottky and Frenkel pairs, nearly all in halides, and a like calculation of neutral oxygen vacancies was 0.8 eV off."}, "notes": ["Charges from 0 to −2 were calculated, in a supercell of 48 atoms whose images lie 11.8 Å apart. There, at one mean-value k-point, away from Γ, VASP relaxed nine defect structures with PBEsol, and then, with r²SCAN+rVV10, the best at each charge that the defect held. A relaxation stops, often at its first step in the second functional, once it is predicted to gain under 4 meV more in the first or 8 meV in the second, and that gain is counted. One that runs out of steps may have up to 50 meV left. The size correction (after Kumagai and Oba) uses a static permittivity of 9 to 22 by axis.", "This Rb has no valence electron left to give once the defect's charge is −2, so at 0 the further holes are on the host's atoms. Only the nearest neighbours are listed, so longer bonds may be left out. In such a compound of Bi, HSE06's gap may be too wide as well as too narrow, and the levels' depths err with it. The edges' error also passes into the formation energies of charged states, and of those with a shallow or localised carrier.", "The remaining notes are on the crystal's structure and ground state.", "Without spin–orbit coupling, the gap in r²SCAN+rVV10 of a compound of Pb, Bi or Po can be far wider than the real one, as it is in PbTe and Bi₂Te₃.", "With spin–orbit coupling a gap in r²SCAN+rVV10 is usually too narrow, so it needn't be nearer the real one than the gap without."], "caution": "Some of these results are doubtful; see the notes after them.", "structure": {"cell": {"a": 7.508, "b": 13.004, "c": 8.04, "beta": 108.14}, "sites": [["Rb", "2a", 0, 0, 0], ["Rb", "4g", 0, 0.3337, 0], ["Bi", "2d", 0, 0.5, 0.5], ["Ac", "4h", 0, 0.1667, 0.5], ["S", "4i", 0.2467, 0, 0.7055], ["S", "8j", 0.2295, 0.3391, 0.7059]], "relaxed_in": "r²SCAN+rVV10", "starting_structure": "a calculated one from the Alexandria database"}, "values": {"host_band_gap_eV": 3.76, "stable_charges": [0, -1, -2], "further_charges_may_be_stable": true, "transition_levels": [{"charges": "0/-1", "above_valence_band_eV": null, "below_conduction_band_eV": null}, {"charges": "-1/-2", "above_valence_band_eV": 0.83, "below_conduction_band_eV": 2.93, "kind": "hole localised at the defect"}], "formation_energy_with_fermi_level_at_valence_band_top_eV": {"0": 2.63, "-1": 2.75, "-2": 3.58}, "formation_energy_with_fermi_level_in_mid_gap_eV": -0.18, "growth_for_these_energies": {"favours_the_defect": "most", "chemical_potentials_from_elements_at_0_K_eV": {"Rb": -1.95, "Ac": -6.13}, "in_equilibrium_with": ["solid RbAcS₂ (structure by analogy)", "solid RbBiS₂ from the Materials Project", "solid Rb₂S₃ from the Materials Project", "solid Rb₃BiS₃ (structure by analogy)"]}, "opposite_growth": {"chemical_potentials_from_elements_at_0_K_eV": {"Rb": -1.88, "Ac": -5.0}, "in_equilibrium_with": ["elemental Bi", "solid RbAcS₂ (structure by analogy)", "solid RbBiS₂ from the Materials Project", "solid Ac₂S₃ (structure by analogy)"], "adds_to_formation_energy_eV": 1.06}, "unpaired_electrons": {"0": 0, "-1": 1, "-2": 0}, "capture_of_a_carrier": {"charge_before": -1, "captures": "electron", "zero_phonon_line_eV": 2.93, "relaxation_energy_eV": 0.71, "mean_phonon_energy_meV": 19, "huang_rhys_factor": 38.0, "classical_barrier_to_nonradiative_capture_eV": 1.75, "emission_peak_if_radiative_eV": 2.22, "emission_width_at_300_K_eV": 0.46}}, "ground_state": {"method": "r²SCAN+rVV10", "program": "our DFT code", "energy_above_hull_meV_per_atom": 3, "magnetic_order": "none"}, "notes_on_the_results": {"notes": ["Aligned by the mean electrostatic potential, HSE06's valence-band top lies 0.28 eV below r²SCAN+rVV10's, and its conduction-band bottom 0.22 eV above r²SCAN+rVV10's, whose gap is 3.26 eV with the supercell's settings. These values leave out spin–orbit coupling, which narrows the ground state's gap by 0.53 eV. Unless it is said below, a deep level stays put while those edges move, so its depth changes by that edge's shift.", "The level (0/−1) isn't settled, since if the localised hole comes out too deep, it comes out too near the valence band. The crossing (0/−2) doesn't depend on that, and lies 0.48 eV above the valence-band top. At the level (−1/−2) the hole is localised on a single S (one with 1 Ac, 1 Bi and 4 Rb neighbours). Its energy is taken from the orbital that it empties, in the distorted cell with that orbital filled, since r²SCAN would spread it out, and moves with the valence-band top from r²SCAN to HSE06.", "At a charge of −2, it has 6 S at 3.20 Å, where Ac had 6 S at 2.99 Å. At a charge of 0, it has 6 S at 3.00 to 3.20 Å, where Ac had 6 S at 2.99 Å, and lies 0.5 Å off the site, and 2 S atoms have moved 0.9 Å off their sites, and two S have formed a bond of 2.15 Å. At a charge of −1 the defect has the localised hole. 73% of its orbital is on one S, with 6% on one Rb nearby. The S's bond to Bi, of 2.77 Å, lengthens by 0.33 Å, its bond to Ac, of 2.94 Å, lengthens by 0.16 Å, and its 4 bonds to Rb, of 3.20 to 3.44 Å, change by between −0.01 and +0.06 Å.", "These energies put the crystal 3 meV per atom above its competing phases of other formulas, which is within the functional's error, so it is taken as level with them, which narrows the chemical potentials' range or fixes them.", "At a charge of −1 the defect can capture an electron from the conduction-band bottom, which frees 2.93 eV. The atoms then move, by 5.1 amu^½ Å in mass-weighted distance, and give 0.71 eV to phonons, so the emission peaks at 2.22 eV. Of that relaxation, 0.29 eV is the correction for the cell's size, mostly for the ions' polarisation beyond it. The motion and its forces are only those within the cell. By the forces that set off that motion, the phonons' mean energy is 19 meV, and so the Huang–Rhys factor is 38. That makes the band 0.27 eV wide at half its height in the cold, and 0.46 eV at 300 K. The two states' parabolas cross 1.7 eV up, which is the classical barrier to capture without light. Any error in HSE06's gap passes into these energies. Stiff modes rule the phonons' mean energy, so the Huang–Rhys factor is a lower bound. In our tests in GaN, this method's emission peaks were 0.15 to 0.9 eV too low.", "No run was made at a positive charge, since the search stops where PBEsol shows no level of the defect's own for more holes, so such a state isn't ruled out.", "By this method a hole also traps itself in the perfect crystal, by 0.32 eV, so no more than the rest of its depth binds it to the defect.", "These numbers aren't settled, and are only for information. Counted from the valence-band top, the runs put the level (0/−1) at 0.12 eV.", "With the Fermi level less than 1.97 eV below the conduction-band bottom its energy is below zero, so it would form until it had pushed the Fermi level back."]}, "run_times": {"this_property": ["Our DFT code, r²SCAN single point, 2 runs (12 atoms): 9 s (3×3×3 k-mesh) and 23 s (5×5×5 k-mesh) on 4 vCPUs (AMD EPYC).", "Our DFT code, r²SCAN single point with band energies, 3 runs (12 atoms, 3×3×3 k-mesh): from 13 s (bands at 75 k-points) to 14 s (bands at 78 k-points) on 16 vCPUs (AMD EPYC), summing to 40 s.", "Our DFT code, r²SCAN single point with band energies (12 atoms, 63 k-points, bands at 4 k-points): 28 s on 4 vCPUs (AMD EPYC).", "Our DFT code, HSE06 single point with band energies (12 atoms, 18 k-points, bands at 6 k-points): 3.9 min on 16 vCPUs (AMD EPYC).", "Our DFT code, r²SCAN DFPT Γ-point phonons, permittivity and Born charges with their ground state (12 atoms, 3×3×3 k-mesh, 4×4×4 k-mesh for the field's response in a reduced basis, 384-point k-mesh for the sum of the electric susceptibility): 3.8 min on 16 vCPUs (AMD EPYC).", "pydefect, finite-size charge corrections, 11 runs: 2 to 3 s each on 4 vCPUs, summing to 25 s.", "Its runs, timed or not, include those on the perfect crystal, and any on an element, but not those behind its hull of competing phases."]}}